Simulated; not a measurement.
{"formula": "Cs2Se2O5", "space_group": "Cm", "property": "spin–orbit splittings at the band edges", "method": {"name": "r²SCAN with spin–orbit coupling", "program": "dft", "known_error": "In our tests on 11 semiconductors with no atom heavier than tellurium, r²SCAN's split-off energies were typically 5% under the measured ones (in Carrier and Wei, arXiv:cond-mat/0403409), while its gaps are usually too narrow, and its spin splittings have had only one test against measurement (Sakano et al., arXiv:1205.3005)."}, "notes": ["The bands, and so the gap, were made self-consistent with spin–orbit coupling, with no atom moved.", "Coordinates of k are in the reciprocal axes of the conventional cell.", "The remaining notes are on the crystal's structure and ground state.", "The gap in r²SCAN+rVV10 is typically 20 to 30% too narrow, by our tests."], "structure": {"cell": {"a": 7.783, "b": 11.993, "c": 4.027, "beta": 94.38}, "sites": [["Cs", "4b", 0, 0.2376, 0], ["Se", "2a", 0.2549, 0, 0.3573], ["Se", "2a", 0.6654, 0, 0.5602], ["O", "2a", 0.4769, 0, 0.2379], ["O", "4b", 0.2556, 0.113, 0.5975], ["O", "4b", 0.2658, 0.3883, 0.4272]], "relaxed_in": "r²SCAN+rVV10", "starting_structure": "a calculated one from the Alexandria database"}, "values": {"r²SCAN_gap_without_the_coupling_eV": 3.94, "r²SCAN_gap_with_the_coupling_eV": 3.94, "valence_top_at": "zone-boundary point k = (0, 1, 0.5)", "conduction_bottom_at": "near k = (0, 0.33, 0)", "valence_spin_splitting_meV": 0, "valence_spin_splitting_coefficient_α_eV_Å": "under 0.05", "conduction_spin_splitting_meV": 12, "conduction_spin_splitting_coefficient_α_eV_Å": "under 0.05"}, "ground_state": {"method": "r²SCAN+rVV10", "program": "dft", "energy_above_hull_meV_per_atom": 28, "magnetic_order": "none"}, "notes_on_the_results": {"notes": ["Without the coupling, neither edge is a threefold level that lies clear of the other bands, so no split-off energy is given.", "Spins at the valence edge: the band's two branches lie within 1 meV of each other. Near the zone-boundary point k = (0, 1, 0.5) they have no splitting that is linear in k, or one with a coefficient under 0.05 eV Å. The fit gives about 0.032, which is too small to be resolved here.", "Spins at the conduction edge: the band's two branches lie 12 meV apart. The edge lies 0.175 Å⁻¹ from Γ, where time reversal makes them meet, and under 1 meV lower than the band there. Near Γ they have no splitting that is linear in k, or one with a coefficient under 0.05 eV Å. The fit gives about 0.038, which is too small to be resolved here.", "The remaining notes are on the crystal's structure and ground state.", "The crystal's relaxation began in space group P1 with 9 atoms in the primitive cell, and ended within 0.03 Å of the higher symmetry of space group Cm.", "The crystal lies 28 meV per atom above another structure of this formula, one built by analogy with a form of Cs₂Te₂O₅, in space group Pbca."]}, "run_times": {"this_property": ["r²SCAN single point (9 atoms, 54 k-points): 13 s on 4 vCPUs (Intel Xeon).", "r²SCAN single point (9 atoms, 240 k-points): 15 s on 16 vCPUs (Intel Xeon).", "r²SCAN single point with band energies (9 atoms, 54 k-points, bands at 185 k-points): 8 s on 16 vCPUs (AMD EPYC).", "r²SCAN single point with band energies (9 atoms, 54 k-points, bands at 37 k-points): 21 s on 4 vCPUs (Intel Xeon).", "r²SCAN+SOC single point with band energies (9 atoms, 54 k-points, with a search for the band edges over many further k-points): 45 s on 16 vCPUs (Intel Xeon).", "Together these used 20 vCPU-minutes."]}}